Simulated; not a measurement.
{"formula": "Ni2MnRhO6", "space_group": "R3", "property": "electric field gradients and quadrupole couplings", "method": {"name": "r²SCAN+U (U = 2.4 eV on Ni and 1.7 eV on Mn)", "program": "our DFT code", "known_error": "In our tests on 74 crystals, none a known magnet or with a U, 83 quadrupole couplings lay typically 10% from the measured ones, but small ones can be far off, and in four salts with nearly degenerate d orbitals Fe's Mössbauer splittings were mostly 1.6 to 3 times too large."}, "notes": ["The gradients are for atoms at rest. Vzz is the tensor's principal value of largest size. A coupling is the size of eQVzz/h, for the isotope's tabulated quadrupole moment Q (Stone, IAEA, INDC(NDS)-0833, 2021). A site's number counts its element's sites in the structure's order.", "The gradients are those of the magnetic state, whose order, uneven filling of the orbitals or slight distortion can give a site a gradient or an asymmetry that the structure's symmetry forbids. Where it makes a site's atoms differ, the largest is given. An NQR line leaves out the hyperfine field of that order, which would split it.", "The remaining notes are on the crystal's structure and ground state.", "r²SCAN+U can choose the wrong magnetic order, or give one to a crystal that really has none."], "caution": "Some of these results are doubtful; see the notes after them.", "structure": {"cell": {"a": 5.004, "c": 13.506}, "sites": [["Ni", "3a", 0, 0, 0], ["Ni", "3a", 0, 0, 0.4989], ["Mn", "3a", 0, 0, 0.1995], ["Rh", "3a", 0, 0, 0.6983], ["O", "9b", 0.032, 0.6834, 0.2674], ["O", "9b", 0.0379, 0.3614, 0.77]], "relaxed_in": "r²SCAN+U (U = 2.4 eV on Ni and 1.7 eV on Mn)", "starting_structure": "a calculated one from the Alexandria database"}, "values": {"sites": {"Ni1": {"Vzz_1e21_V_per_m2": 0.32, "asymmetry": 0.0, "isotope": "61Ni", "quadrupole_coupling_size_MHz": 1.26, "highest_NQR_line_MHz": 0.63}, "Ni2": {"Vzz_1e21_V_per_m2": -0.45, "asymmetry": 0.0, "isotope": "61Ni", "quadrupole_coupling_size_MHz": 1.74, "highest_NQR_line_MHz": 0.872}, "Mn": {"Vzz_1e21_V_per_m2": 0.09, "asymmetry": 0.0, "Vzz_axis": "along c", "isotope": "55Mn", "quadrupole_coupling_size_MHz": 0.72, "highest_NQR_line_MHz": 0.216}, "Rh": {"Vzz_1e21_V_per_m2": -0.55, "asymmetry": 0.0}, "O1": {"Vzz_1e21_V_per_m2": 6.78, "asymmetry": 0.59, "isotope": "17O", "quadrupole_coupling_size_MHz": 4.2, "highest_NQR_line_MHz": 1.19}, "O2": {"Vzz_1e21_V_per_m2": 6.44, "asymmetry": 0.86, "isotope": "17O", "quadrupole_coupling_size_MHz": 3.99, "highest_NQR_line_MHz": 1.08}}}, "ground_state": {"method": "r²SCAN+U", "program": "our DFT code", "energy_above_hull_meV_per_atom": 87, "magnetic_order": "ferrimagnetic"}, "notes_on_the_results": {"notes": ["By Löwdin's projections, Mn's d orbitals hold 4.98 electrons, and dxy + dx²−y² − (dxz + dyz)/2 − dz² is −0.02, with z along the axis of Vzz. These counts move charge from anions to cations, so they compare only between sites with like neighbours, and to about 0.03 electron. A positive imbalance makes Vzz more positive, but uneven p orbitals, which aren't counted, often outweigh it.", "The gradient at Ni1 and Ni2 is less sure than the known error says. In our repeats of gradients over 0.3 × 10²¹ V/m² that passed our other checks, our DFT code's and VASP's sizes differed by over a quarter at 17 of 48 sites of Ni and 12 of 44 of Ir, against 4% of all others.", "At Ni1, Ni2, Rh, O1 and O2, a coarser mesh of k-points may change the gradient by up to a quarter, or by 0.04 × 10²¹ V/m² where it is small.", "Where the asymmetry is near 1, Vzz's sign and axis say little.", "The remaining notes are on the crystal's structure and ground state.", "The electrons with a U may settle in several states, and this is the lowest that a search found in this cell.", "The crystal comes out as a metal with its U, which suits insulators: a U favours moments, and an order of charges or orbitals that would open a gap can be missed.", "The ground state leaves out spin–orbit coupling, which is strong on Rh, and can change or remove the moments, and with them the order and any gap."]}, "run_times": {"this_property": ["Our DFT code, r²SCAN+U single point with electric field gradients, 2 runs (10 atoms, spin-polarised): 1.8 min (2,000 k-points) and 3.7 min (16×16×16 k-mesh) on 16 vCPUs (AMD EPYC).", "Our DFT code, r²SCAN+U single point (10 atoms, 10×10×10 k-mesh, spin-polarised): 67 s on 16 vCPUs (AMD EPYC).", "Together these used 1.8 vCPU-hours."]}}